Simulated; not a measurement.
{"property": "how strain changes a hop's barrier", "host": "zinc-blende GaP", "formula": "GaP", "defect": "an interstitial Sn", "symbol": "Sn_i", "method": "Plane-wave PAW DFT, in a supercell of 256 sites with one k-point away from Γ, Gaussian smearing of 0.01 eV and no symmetry, at 0 K and without vibrations, dispersion or spin–orbit coupling. The starts are the lowest form and the highest saddle of the lowest path for long-range travel that a search with elastic bands had found in r²SCAN, without strain and with an older build. r²SCAN relaxed the atoms to 0.005 eV/Å without strain, and to 0.01 at each strain of the series. The saddle, to twice those forces, came from a minimum-mode search that tested its curvature and order once but not its ends, and was mostly followed by relaxations across that mode and our own Newton steps along it. HSE06 and PBEsol each moved the atoms again, without strain. Each method has its own lattice and elastic constants, and its cutoff's middle is 450 eV in r²SCAN, 390 eV in HSE06 and 390 eV in PBEsol. Each relaxed cell was searched for lower electronic states. A strained one starts from the unstrained structure and magnetic order, so another form may come lower under strain. Dipoles come from the stress less the perfect supercell's, averaged over the defect's own symmetry. Charged formation energies have Kumagai and Oba's correction, with r²SCAN's static permittivity and its slope in the strain. Their dipoles take the band edge's own slope, in place of the program's estimated offset. A barrier is a plain difference of energies.", "known_error": "This kind missed its check against measurements. The main methods missed five measured migration volumes, all small, by 93% of their mean size on average. Only one was in a host with a gap, germanium, where r²SCAN has the right sign but over twice the size. No saddle's anisotropy was checked. A migration volume can depend on the supercell's size, mostly in oxides and Ge. In r²SCAN a larger supercell changed 13 of 77 migration volumes by over 10% and 0.5 Å³, with a median of 19% among those. Ten of them were among the 32 in oxides, and two among the five in Ge.", "definitions": "Strain and stress are positive in tension. The conventional cell's a lies along x and its b in the plane of x and y, and tensors are listed as xx, yy, zz, yz, xz and xy. The elastic dipole is minus the formation energy's slope in the strain, with the atoms' chemical potentials fixed. The relaxation volume is that energy's slope in the pressure, where 1 Å³ is 6.24 meV/GPa. It's the crystal's change of volume at a fixed number of sites. An atom's listed neighbours are only its nearest, and may leave out bonds that are over about a tenth longer. A charged defect's values depend on where its electrons go, and have the Fermi level tied to the valence band's top unless they name the conduction band. Where a strain splits either edge, dipoles and slopes take its mean. The barrier is the saddle's energy over the lowest form's, which needn't lie beside it, and leaves out the defect's formation. The migration dipole is the saddle's less the mean over the lowest form's orientations, and a positive migration volume means that pressure raises the barrier. Under biaxial strain the crystal is a film on the named plane with a free face, and under uniaxial stress a bar along the named direction with free sides, both by linear elasticity. Slopes are for the printed orientation under each equivalent plane or direction. The series takes at each sign the one that lowers the energy most, as if the defect could turn, and does so for the form and the saddle separately, so it gives the easiest copy of this hop, which needn't be enough for long-range travel. The barrier's slopes hold only while a strain splits the lowest form's orientations by less than kT.", "notes": ["In its lowest form the added Sn has taken a site of Ga, and the atom between the sites is the Ga that it ousted.", "Another form lay within 0.15 eV of the lowest, and could fall below it under strain.", "Another path's top lay within 0.15 eV of this saddle, and could come lower under strain.", "This charge needn't be the stable one at a given Fermi level."], "host_crystal": {"space_group": "F-43m", "a_b_c_Å": {"r²SCAN": [5.452, 5.452, 5.452], "HSE06": [5.465, 5.465, 5.465], "PBEsol": [5.438, 5.438, 5.438]}, "volume_per_atom_Å3": {"r²SCAN": 20.26, "HSE06": 20.4, "PBEsol": 20.1}, "bulk_modulus_GPa": {"r²SCAN": 88, "HSE06": 88, "PBEsol": 85}, "elastic_constants_in_r²SCAN_GPa": {"C11": 142, "C12": 61, "C44": 73}, "band_gap_eV": {"r²SCAN": 1.85, "HSE06": 2.27, "PBEsol": 1.46}, "gap_under_pressure_meV_per_GPa": {"r²SCAN": -19.1, "HSE06": -20.1, "PBEsol": -21.1}}, "lowest_form": {"charge": 2, "net_spin_μB": 0, "structure_in_r²SCAN": {"point_group_within_0.04_Å": "m", "in_words": "One Sn has 4 P at 2.49 to 2.50 Å, and lies on a site of Ga, which in the perfect crystal has 4 neighbours at a mean 2.36 Å. One Ga lies between the sites, with 4 Ga at 2.55 to 2.59 Å and 6 P at 2.72 to 2.77 Å.", "nearest_atoms_Å": ["Sn 0.69 -0.69 -2.09", "Ga -0.69 0.69 2.09", "P -0.77 -2.13 -3.51", "P 2.13 0.77 -3.51", "P -0.76 0.76 -0.66", "P 2.12 -2.12 -0.62", "Ga -2.18 2.18 3.53", "Ga 0.81 -0.81 3.53", "Ga -2.20 -0.80 0.60", "Ga 0.80 2.20 0.60", "P -0.69 0.69 4.81", "P -0.69 -2.08 2.05", "P 2.08 0.69 2.05", "P -3.46 0.69 2.05", "P -0.69 3.46 2.05"]}, "Bader_charges_and_volumes_in_r²SCAN": "Sn +1.06 e and 21.2 Å³; Ga +0.41 e and 14.3 Å³; the perfect host's Ga +0.92 e and 14.7 Å³; the perfect host's P -0.92 e and 25.8 Å³", "elastic_dipole_eV": {"r²SCAN": [16.9, 16.9, 17.3, 0.1, -0.1, -0.1], "HSE06": [16.6, 16.6, 16.9, 0.0, 0.0, -0.1], "PBEsol": [16.0, 16.0, 16.4, 0.1, -0.1, 0.0]}, "relaxation_volume_Å3": {"r²SCAN": 31.2, "HSE06": 30.5, "PBEsol": 30.5}, "relaxation_volume_with_the_Fermi_level_at_the_conduction_band_Å3": {"r²SCAN": 25.0, "HSE06": 24.1, "PBEsol": 23.7}}, "saddle": {"charge": 2, "net_spin_μB": 0, "structure_in_r²SCAN": {"point_group_within_0.04_Å": "m", "in_words": "One Sn lies between the sites, with 1 P at 2.44 Å, 2 P at 2.60 Å and 1 Ga at 2.77 Å. One Ga lies between the sites, with 1 P at 2.36 Å, 1 Ga at 2.65 Å, 2 P at 2.71 Å and 1 Sn at 2.77 Å. A site of Ga, which in the perfect crystal has 4 neighbours at a mean 2.36 Å, is empty, with 3 P at 2.52 to 2.58 Å and 1 P at 2.82 Å from its middle. The host's other largest moves are P by 0.46 Å.", "nearest_atoms_Å": ["Ga -0.41 1.03 -1.03", "Sn -0.03 -0.91 0.91", "P 1.91 1.33 -1.33", "P 2.12 -1.72 1.72", "P -1.08 1.37 1.58", "P -1.08 -1.58 -1.37", "Ga 0.58 2.77 -2.77"]}, "Bader_charges_and_volumes_in_r²SCAN": "Sn +0.88 e and 21.3 Å³; Ga +0.55 e and 15.2 Å³", "elastic_dipole_eV": {"r²SCAN": [19.2, 15.6, 15.6, -2.1, 0.7, -0.7], "HSE06": [18.6, 15.1, 15.1, -2.1, 0.3, -0.3], "PBEsol": [17.7, 14.1, 14.1, -1.7, 1.5, -1.5]}, "relaxation_volume_Å3": {"r²SCAN": 30.6, "HSE06": 29.8, "PBEsol": 28.9}, "relaxation_volume_with_the_Fermi_level_at_the_conduction_band_Å3": {"r²SCAN": 24.5, "HSE06": 23.3, "PBEsol": 22.1}}, "hop": {"largest_moves_between_its_ends": "Ga by (-1.7, 1.4, -1.4) Å and Sn by (1.4, 1.3, -1.3) Å", "barrier_eV": {"r²SCAN": 1.29, "HSE06": 1.35, "PBEsol": 1.14}, "migration_dipole_eV": {"r²SCAN": [2.1, -1.5, -1.5, -2.1, 0.7, -0.7], "HSE06": [1.9, -1.6, -1.6, -2.1, 0.3, -0.3], "PBEsol": [1.5, -2.1, -2.1, -1.7, 1.5, -1.5]}, "migration_volume_Å3": {"r²SCAN": -0.5, "HSE06": -0.7, "PBEsol": -1.6}, "slopes_of_the_barrier": {"meV_per_%_of_biaxial_strain": {"(0 0 1), (0 1 0)": {"r²SCAN": -19, "HSE06": -17, "PBEsol": -13}, "(1 0 0)": {"r²SCAN": 48, "HSE06": 48, "PBEsol": 54}}, "meV_per_%_of_strain_under_uniaxial_stress": {"[1 1 0], [1 0 -1]": {"r²SCAN": -2, "HSE06": -5, "PBEsol": 9}, "[1 -1 0], [1 0 1]": {"r²SCAN": -16, "HSE06": -11, "PBEsol": -22}, "[0 1 1]": {"r²SCAN": 45, "HSE06": 45, "PBEsol": 44}, "[0 1 -1]": {"r²SCAN": 2, "HSE06": 2, "PBEsol": 9}}}, "classical_rates_with_an_assumed_prefactor_of_1e13_per_s": {"at_400_°C": {"log10_of_hops_per_s": {"r²SCAN": 3.3, "HSE06": 2.9, "PBEsol": 4.5}, "factor_at_1_GPa_of_pressure": {"r²SCAN": 1.1, "HSE06": 1.1, "PBEsol": 1.2}, "range_of_the_methods_in_decades": 1.5}}}, "agreement_of_the_methods": "Each of the defect's volumes and slopes has 3 methods. Of the 11 that aren't close to zero, they differ on the sign of 1 (the uniaxial slope for the barrier on [1 1 0]), and their range is a median 12% of the largest size.", "series_in_r²SCAN": {"hydrostatic_pressure": {"volume_change_%": [-1.5, 0.0, 1.5], "pressure_GPa": [1.36, 0.0, -1.27], "lowest_form": {"mean_distance_from_Sn_to_its_4_nearest_P_Å": [2.486, 2.497, 2.507]}, "saddle": {"mean_distance_from_Sn_to_its_3_nearest_P_Å": [2.54, 2.542, 2.546]}, "barrier_eV": [1.285, 1.292, 1.295]}, "biaxial_strain_on_(0 0 1)_unless_another_is_named": {"strain_%": [-2.0, -1.0, 0.0, 1.0, 2.0], "stress_GPa": [-3.24, -1.57, 0.0, 1.46, 2.83], "volume_change_per_unit_strain": 1.15, "lowest_form": {"plane": ["(0 0 1)", "(0 0 1)", null, "(0 1 0)", "(0 1 0)"], "mean_distance_from_Sn_to_its_4_nearest_P_Å": [2.482, 2.489, 2.497, 2.505, 2.514]}, "saddle": {"plane": ["(1 0 0)", "(1 0 0)", null, "(0 0 1)", "(0 0 1)"], "mean_distance_from_Sn_to_its_3_nearest_P_Å": [2.545, 2.544, 2.542, 2.549, 2.556]}, "barrier_eV": [1.183, 1.243, 1.292, 1.27, 1.236]}, "uniaxial_stress_along_[1 1 0]_unless_another_is_named": {"strain_%": [-1.0, 0.0, 1.0], "stress_GPa": [-1.52, 0.0, 1.45], "volume_change_per_unit_strain": 0.56, "lowest_form": {"direction": ["[1 1 0]", null, "[1 0 -1]"], "mean_distance_from_Sn_to_its_4_nearest_P_Å": [2.493, 2.497, 2.501]}, "saddle": {"direction": ["[0 1 1]", null, "[1 -1 0]"], "mean_distance_from_Sn_to_its_3_nearest_P_Å": [2.539, 2.542, 2.568]}, "barrier_eV": [1.25, 1.292, 1.269]}}, "run_times": ["r²SCAN relaxation and search for lower states of the perfect supercell, in the DFT code (256 atoms): 176 s on 32 vCPUs (AMD EPYC).", "r²SCAN relaxation and search for lower states, in the DFT code (257 atoms): 279 s on 32 vCPUs (AMD EPYC 9755).", "r²SCAN relaxations and searches for lower states under strain of the perfect supercell, in the DFT code, 8 runs (256 atoms): 302 to 649 s each on 32 vCPUs (AMD EPYC).", "r²SCAN relaxations and searches for lower states under strain, in the DFT code (257 atoms): 1,922 s on 32 vCPUs (AMD EPYC 9755).", "r²SCAN saddle search and search for lower states, in the DFT code (257 atoms): 1,551 s on 32 vCPUs (AMD EPYC 9755).", "r²SCAN saddle searches and searches for lower states under strain, in the DFT code (257 atoms): 4,374 s on 32 vCPUs (AMD EPYC 9755).", "HSE06 relaxation and search for lower states of the perfect supercell, in the DFT code (256 atoms): 56 s on one H200.", "HSE06 relaxation and search for lower states, in the DFT code (257 atoms): 58 s on one H100.", "HSE06 saddle search and search for lower states, in the DFT code (257 atoms): 239 s on one H100.", "PBEsol relaxation and search for lower states of the perfect supercell, in the DFT code (256 atoms): 196 s on 16 vCPUs (AMD EPYC).", "PBEsol relaxation and search for lower states, in the DFT code (257 atoms): 308 s on 16 vCPUs (AMD EPYC 9755).", "PBEsol saddle search and search for lower states, in the DFT code (257 atoms): 430 s on 16 vCPUs (AMD EPYC 9755)."]}